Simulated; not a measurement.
{"formula": "Mg5AuIn4", "space_group": "P4/mmm", "property": "electric field gradients and quadrupole couplings", "method": {"name": "r²SCAN", "program": "dft", "known_error": "These runs use's own PAW data, which differ from the ground state's."}, "notes": ["The gradients are for atoms at rest. Vzz is the tensor's principal value of largest size. A coupling is the size of eQVzz/h, for the isotope's tabulated quadrupole moment Q (Stone, IAEA, INDC(NDS)-0833, 2021). A site's number counts its element's sites in the structure's order.", "Spin–orbit coupling is left out, which can move the gradients at and beside Au and In. In our tests it moved some heavy elements' by next to nothing, and Bi's in Bi₂Se₃ by over half."], "caution": "The crystal's structure or ground state is in some doubt; see the notes after the results.", "values": {"sites": {"Mg1": {"Vzz_1e21_V_per_m2": 0.16, "asymmetry": 0.0, "isotope": "25Mg", "quadrupole_coupling_size_MHz": 0.762, "highest_NQR_line_MHz": 0.229}, "Mg2": {"Vzz_1e21_V_per_m2": 0.19, "asymmetry": 0.0, "isotope": "25Mg", "quadrupole_coupling_size_MHz": 0.938, "highest_NQR_line_MHz": 0.281}, "Mg3": {"Vzz_1e21_V_per_m2": 0.38, "asymmetry": 0.0, "isotope": "25Mg", "quadrupole_coupling_size_MHz": 1.81, "highest_NQR_line_MHz": 0.543}, "Au": {"Vzz_1e21_V_per_m2": 6.58, "asymmetry": 0.0, "Vzz_axis": "along c", "isotope": "197Au", "quadrupole_coupling_size_MHz": 87.0, "highest_NQR_line_MHz": 43.5}, "In1": {"Vzz_1e21_V_per_m2": -3.96, "asymmetry": 0.0, "isotope": "115In", "quadrupole_coupling_size_MHz": 74.0, "highest_NQR_line_MHz": 12.3}, "In2": {"Vzz_1e21_V_per_m2": -2.93, "asymmetry": 0.0, "isotope": "115In", "quadrupole_coupling_size_MHz": 54.7, "highest_NQR_line_MHz": 9.12}}}, "structure": {"cell": {"a": 3.224, "c": 20.913}, "sites": [["Mg", "1a", 0, 0, 0], ["Mg", "2g", 0, 0, 0.2096], ["Mg", "2g", 0, 0, 0.4214], ["Au", "1d", 0.5, 0.5, 0.5], ["In", "2h", 0.5, 0.5, 0.1049], ["In", "2h", 0.5, 0.5, 0.3137]], "relaxed_in": "r²SCAN", "starting_structure": "a calculated one from the Alexandria database"}, "ground_state": {"method": "r²SCAN", "program": "dft", "energy_above_hull_meV_per_atom": 11, "magnetic_order": "none"}, "notes_on_the_results": {"notes": ["By Löwdin's projections in the DFT code, Au's d orbitals hold 9.82 electrons, and dxy + dx²−y² − (dxz + dyz)/2 − dz² is 0.00, with z along the axis of Vzz. These counts move charge from anions to cations, so they compare only between sites with like neighbours, and to about 0.03 electron. A positive imbalance makes Vzz more positive, but uneven p orbitals, which aren't counted, often outweigh it.", "The gradient at Au is less sure than the known error says. Those of linear gold(I) were 11 to 38% too small, and those of square-planar gold(III) up to 1.9 mm/s off, most of all where the measured one is near zero.", "At Mg1, Mg2, Mg3, In1 and In2, a coarser mesh of k-points may change the gradient by up to a quarter, or by 0.04 × 10²¹ V/m² where it is small.", "The remaining notes are on the crystal's structure and ground state.", "The crystal's relaxation moved far from the starting structure."]}, "run_times": {"this_property": ["r²SCAN single point with electric field gradients (10 atoms, 1,944 k-points): 54 s on 4 vCPUs (Intel Xeon).", "r²SCAN single point with electric field gradients on a coarser k-mesh as a check (10 atoms, 900 k-points): 29 s on 4 vCPUs (Intel Xeon).", "r²SCAN single point (10 atoms, 484 k-points): 25 s on 4 vCPUs (AMD EPYC).", "Together these used 7.2 vCPU-minutes."]}}